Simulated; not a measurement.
{"formula": "Ag2PdCl2F2", "space_group": "Cmce", "property": "orbital make-up of the electronic states", "method": {"name": "r²SCAN, with Löwdin's projections of the states", "program": "our DFT code", "known_error": "In our tests on 61 crystals, our DFT code and VASP agreed within 0.05 eV on a centre and 1 point on a share nine times in ten, but another choice of orbitals often changes a share by 10 to 60% of itself, and typically moves a centre by 0.1 eV, or by 0.3 for an early metal's d and 0.7 for a metal's p."}, "notes": ["Our DFT code projects the states on free atoms' orbitals, made orthogonal by Löwdin's method, and our own script averages over energy, so counts and shares are approximate.", "A shell's centre is the mean energy of the middle 80% of its filled states, over all its element's atoms, and its marks are the means around their 10% and 90% points. Its count includes its share of the bonds, so a formally empty shell has one too.", "What a shell has below the lowest energy that is counted, as in the 2s bands of N, O and F, is left out, so its count can be short.", "Energies are from the valence-band top, and states are counted down to −12 eV. A shell may have gaps between its marks, so its centre is a mean and needn't be a level. Weight in a distant band can pull a mark far out, and the centre too.", "The shares of the highest filled and the lowest empty state are means over any states that are degenerate with them. Those within 0.3 eV can differ, since a flatter band nearby can outweigh that state.", "The rest of the states lies in shells that aren't named, such as most elements' outer s, or in no orbital, as between the atoms. Most metals' empty p shells aren't projected on, so their neighbours' counts and shares take in part of that weight.", "The remaining notes are on the crystal's structure and ground state.", "r²SCAN puts Cu's and Ag's filled d levels too high, so such a compound's gap is typically 1 to 2 eV too narrow, and can close."], "structure": {"cell": {"a": 8.438, "b": 7.749, "c": 8.235}, "sites": [["Ag", "8e", 0.25, 0.2155, 0.25], ["Pd", "4a", 0, 0, 0], ["Cl", "8d", 0.274, 0, 0], ["F", "8f", 0, 0.1658, 0.8192]], "relaxed_in": "r²SCAN", "starting_structure": "a calculated one, made by putting other elements into a structure from the Materials Project or the Crystallography Open Database and relaxing it with the learned potential PET-OMat"}, "values": {"filled_shells": {"Ag 4d": {"electrons_per_atom": 9.9, "centre_eV": -1.98, "lower_mark_eV": -3.7, "upper_mark_eV": -1.0}, "Pd 4d": {"electrons_per_atom": 8.6, "centre_eV": -2.33, "lower_mark_eV": -5.8, "upper_mark_eV": -0.9}, "Cl 3p": {"electrons_per_atom": 5.4, "centre_eV": -3.78, "lower_mark_eV": -5.4, "upper_mark_eV": -1.1}, "F 2p": {"electrons_per_atom": 5.6, "centre_eV": -4.64, "lower_mark_eV": -6.3, "upper_mark_eV": -1.8}}, "shares_within_0.3_eV_of_the_valence_band_top_percent": {"Ag 4d": 44, "Cl 3p": 38, "Pd 4d": 12, "F 2p": 5, "the rest": 1}, "shares_within_0.3_eV_of_the_conduction_band_bottom_percent": {"Pd 4d": 52, "Cl 3p": 22, "F 2p": 17, "Ag 4d": 1, "the rest": 8}, "shares_of_the_highest_filled_state_percent": {"Ag 4d": 43, "Cl 3p": 40, "Pd 4d": 12, "F 2p": 5}, "shares_of_the_lowest_empty_state_percent": {"Pd 4d": 58, "F 2p": 18, "Cl 3p": 17, "the rest": 7}}, "ground_state": {"method": "r²SCAN", "program": "our DFT code", "energy_above_hull_meV_per_atom": 7, "magnetic_order": "none"}, "run_times": {"this_property": ["Our DFT code, r²SCAN single point with density of states (14 atoms, 75 k-points, 700-point k-mesh for the density of states): 25 s on 16 vCPUs (Intel Xeon)."]}}